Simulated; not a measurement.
{"formula": "C7H8S", "space_group": "P2_1/c", "property": "band gap", "method": {"name": "HSE06, without phonons or spin–orbit coupling, but for the values that name the coupling", "program": "dft", "known_error": "In our tests on crystals of molecules or rare-gas atoms, HSE06's gap was 2 to 4.6 eV narrower than our G₀W₀'s and 3.8 narrower than one measured band gap, though 0.3 above one edge of absorption."}, "notes": ["HSE06's band edges were sought on its k-mesh, at points where the ground state's bands lie at or near their edges, and where its own levels pointed to a narrower gap. So a place that symmetry doesn't fix is usually taken from those bands, and is only rough.", "Coordinates of k are in the reciprocal axes of the conventional cell."], "structure": {"cell": {"a": 5.405, "b": 14.42, "c": 8.755, "beta": 116.89}, "sites": [["C", "4e", 0.0327, 0.1149, 0.412], ["C", "4e", 0.0623, 0.1803, 0.1675], ["C", "4e", 0.1798, 0.164, 0.3426], ["C", "4e", 0.2043, 0.648, 0.4405], ["C", "4e", 0.2341, 0.5838, 0.1939], ["C", "4e", 0.3292, 0.6616, 0.6305], ["C", "4e", 0.3522, 0.6006, 0.3693], ["H", "4e", 0.1244, 0.1015, 0.5483], ["H", "4e", 0.1782, 0.2169, 0.1125], ["H", "4e", 0.1838, 0.5099, 0.6733], ["H", "4e", 0.3049, 0.733, 0.6635], ["H", "4e", 0.3505, 0.5472, 0.1391], ["H", "4e", 0.3879, 0.1883, 0.4258], ["H", "4e", 0.4386, 0.0771, 0.0471], ["H", "4e", 0.4501, 0.1448, 0.8099], ["S", "4e", 0.1574, 0.5938, 0.732]], "relaxed_in": "r²SCAN+rVV10", "starting_structure": "a measured one from the Crystallography Open Database"}, "values": {"band_gap_eV": 4.72, "gap_type": "indirect", "valence_top_at": "zone-boundary point k = (0.5, 0, −0.5)", "conduction_bottom_at": "Γ", "least_direct_gap_eV": 4.79, "least_direct_gap_at": "near k = (0.45, 0, −0.49)", "band_gap_with_spin_orbit_eV": 4.72}, "ground_state": {"method": "r²SCAN+rVV10", "program": "dft", "energy_above_hull_meV_per_atom": 123, "band_gap_eV": 3.87, "magnetic_order": "none"}, "notes_on_the_results": {"notes": ["Spin–orbit coupling doesn't change the gap in r²SCAN on this structure, and so is taken not to change HSE06's.", "The remaining notes are on the crystal's structure and ground state.", "Its volume ends 6% smaller than in the measured structure from which it began. The calculation leaves out thermal and zero-point expansion."]}, "run_times": {"this_property": ["HSE06 single point with band energies (64 atoms, 12 k-points, bands at 9 k-points): 31 s on 32 vCPUs (AMD EPYC).", "r²SCAN single point, 2 runs (64 atoms): 7 s (24 k-points) and 15 s (72 k-points) on 16 vCPUs (AMD EPYC).", "r²SCAN single point with band energies, 3 runs (64 atoms, 24 k-points): from 8 s (bands at 14 k-points) to 21 s (bands at 86 k-points) on 16 vCPUs (AMD EPYC), summing to 38 s.", "r²SCAN+SOC single point with band energies (64 atoms, 24 k-points, with a search for the band edges over many further k-points): 18 s on 16 vCPUs (AMD EPYC).", "Together these used 37 vCPU-minutes.", "Of these, the runs added for a study of the band edges with spin–orbit coupling (methods run: r²SCAN, r²SCAN+SOC) used 21 vCPU-minutes.", "A calculation may also rest on runs that weren't added for it."]}}